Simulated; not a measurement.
{"series": "AlN with 24 Sc on cation sites, in a cell of 48 formula units, stress-free", "what_changes": "the dopants' arrangement", "about": "These values are gathered from the members' own records, and the series may have further members that aren't given here. A pair of members is compared in the methods that have both. The methods disagree on it if two put it in opposite orders, each by more than any stated margin, and it's otherwise too close to tell if one is within that margin. Signs are counted likewise. A percentage is null where the mean size is within the margin. Agreement between methods doesn't show that they're right.", "quantities": [{"quantity": "the rock salt phase's energy over the wurtzite phase's, in meV per formula unit", "methods_and_checks": ["DFT, from structures that the learned potential PET-MAD proposed. Each semilocal functional has its own relaxations, and any other method is a single point on those of r²SCAN+rVV10. Rock salt's cations are always quasi-random. The nearest checks against measurements follow, for r²SCAN+rVV10. The dopant's share past which rock salt is lower than wurtzite, against where it first appears in films: 33% off on 4 values (mark 25%). This missed our marks. It's 49% against 35 to 40% in AlScN, 37% against 58% in ZnMgO, and 19% against 30% in AlCrN."], "members": [{"member": "in quasi-random arrangement 1", "note": "The wurtzite phase isn't kept in PBEsol and LDA.", "r²SCAN+rVV10": -5.9, "r²SCAN": 39.4, "HSE06": 10.5}, {"member": "in quasi-random arrangement 2", "note": "The wurtzite phase isn't kept in PBEsol and LDA.", "r²SCAN+rVV10": -5.0, "r²SCAN": 39.8, "HSE06": 11.1}, {"member": "in quasi-random arrangement 3", "note": "The wurtzite phase isn't kept in PBEsol and LDA.", "r²SCAN+rVV10": -9.2, "r²SCAN": 36.4, "HSE06": 7.7}, {"member": "in quasi-random arrangement 4", "note": "The wurtzite phase isn't kept in LDA.", "r²SCAN+rVV10": -5.5, "r²SCAN": 39.8, "PBEsol": -59.9, "HSE06": 10.9}, {"member": "filling adjacent basal planes in turn", "r²SCAN+rVV10": -103.4, "r²SCAN": -53.4, "PBEsol": -145.4, "LDA": -178.4, "HSE06": -82.9}, {"member": "confined to every second basal plane", "r²SCAN+rVV10": -127.8, "r²SCAN": -78.2, "PBEsol": -171.3, "LDA": -204.0, "HSE06": -108.0}, {"member": "filling whole columns along c", "r²SCAN+rVV10": 10.1, "r²SCAN": 56.6, "PBEsol": -50.0, "LDA": -72.3, "HSE06": 26.3}], "agreement": {"margin": 2.0, "all methods": {"on_each_member's_sign": {"agree": 2, "disagree": 5}, "on_each_pair's_order": {"agree": 18, "disagree": 0, "too_close_to_tell": 3}}, "r²SCAN against r²SCAN+rVV10": {"on_each_member's_sign": {"agree": 3, "disagree": 4}, "on_each_pair's_order": {"agree": 18, "disagree": 0, "too_close_to_tell": 3}, "mean_difference": 46.7, "mean_absolute_difference_as_percent_of_the_mean_size": 122.6, "mean_absolute_difference_in_changes_between_members_as_percent_of_their_mean_size": 4.1}, "HSE06 against r²SCAN+rVV10": {"on_each_member's_sign": {"agree": 3, "disagree": 4}, "on_each_pair's_order": {"agree": 18, "disagree": 0, "too_close_to_tell": 3}, "mean_difference": 17.5, "mean_absolute_difference_as_percent_of_the_mean_size": 45.8, "mean_absolute_difference_in_changes_between_members_as_percent_of_their_mean_size": 3.4}, "PBEsol against r²SCAN+rVV10": {"on_each_member's_sign": {"agree": 3, "disagree": 1}, "on_each_pair's_order": {"agree": 6, "disagree": 0}, "mean_difference": -50.0, "mean_absolute_difference_as_percent_of_the_mean_size": 81.0, "mean_absolute_difference_in_changes_between_members_as_percent_of_their_mean_size": 12.7}, "LDA against r²SCAN+rVV10": {"on_each_member's_sign": {"agree": 2, "disagree": 1}, "on_each_pair's_order": {"agree": 3, "disagree": 0}, "mean_difference": -77.9, "mean_absolute_difference_as_percent_of_the_mean_size": 96.8, "mean_absolute_difference_in_changes_between_members_as_percent_of_their_mean_size": 5.4}}}, {"quantity": "the wurtzite phase's gap, in eV", "methods_and_checks": ["DFT, from structures that the learned potential PET-MAD proposed. Each semilocal functional has its own relaxations, and any other method is a single point on those of r²SCAN+rVV10. The gap counts a defect's level. The nearest checks against measurements follow. The HSE06 gap, against AlScN, AlBN, AlYN and ZnMgO films: 12% off on 13 values (mark 10%); the changes are 39% off; 7 of 8 go the right way. This missed our marks."], "members": [{"member": "in quasi-random arrangement 1", "note": "The wurtzite phase isn't kept in PBEsol and LDA.", "r²SCAN+rVV10": 2.78, "r²SCAN": 3.04, "HSE06": 3.6}, {"member": "in quasi-random arrangement 2", "note": "The wurtzite phase isn't kept in PBEsol and LDA.", "r²SCAN+rVV10": 2.64, "r²SCAN": 2.91, "HSE06": 3.45}, {"member": "in quasi-random arrangement 3", "note": "The wurtzite phase isn't kept in PBEsol and LDA.", "r²SCAN+rVV10": 2.81, "r²SCAN": 3.02, "HSE06": 3.63}, {"member": "in quasi-random arrangement 4", "note": "The wurtzite phase isn't kept in LDA.", "r²SCAN+rVV10": 2.95, "r²SCAN": 3.17, "PBEsol": 1.72, "HSE06": 3.76}, {"member": "filling adjacent basal planes in turn", "r²SCAN+rVV10": 3.48, "r²SCAN": 3.51, "PBEsol": 3.09, "LDA": 3.03, "HSE06": 4.39}, {"member": "confined to every second basal plane", "r²SCAN+rVV10": 3.61, "r²SCAN": 3.61, "PBEsol": 3.26, "LDA": 3.23, "HSE06": 4.51}, {"member": "filling whole columns along c", "r²SCAN+rVV10": 2.97, "r²SCAN": 3.11, "PBEsol": 1.81, "LDA": 1.34, "HSE06": 3.79}], "agreement": {"margin": 0.03, "all methods": {"on_each_member's_sign": {"agree": 7, "disagree": 0}, "on_each_pair's_order": {"agree": 19, "disagree": 1, "too_close_to_tell": 1}}, "r²SCAN against r²SCAN+rVV10": {"on_each_member's_sign": {"agree": 7, "disagree": 0}, "on_each_pair's_order": {"agree": 19, "disagree": 0, "too_close_to_tell": 2}, "mean_difference": 0.161, "mean_absolute_difference_as_percent_of_the_mean_size": 5.3, "mean_absolute_difference_in_changes_between_members_as_percent_of_their_mean_size": 30.2}, "HSE06 against r²SCAN+rVV10": {"on_each_member's_sign": {"agree": 7, "disagree": 0}, "on_each_pair's_order": {"agree": 19, "disagree": 0, "too_close_to_tell": 2}, "mean_difference": 0.841, "mean_absolute_difference_as_percent_of_the_mean_size": 27.7, "mean_absolute_difference_in_changes_between_members_as_percent_of_their_mean_size": 10.7}, "PBEsol against r²SCAN+rVV10": {"on_each_member's_sign": {"agree": 4, "disagree": 0}, "on_each_pair's_order": {"agree": 5, "disagree": 0, "too_close_to_tell": 1}, "mean_difference": -0.783, "mean_absolute_difference_as_percent_of_the_mean_size": 24.1, "mean_absolute_difference_in_changes_between_members_as_percent_of_their_mean_size": 136.9}, "LDA against r²SCAN+rVV10": {"on_each_member's_sign": {"agree": 3, "disagree": 0}, "on_each_pair's_order": {"agree": 3, "disagree": 0}, "mean_difference": -0.82, "mean_absolute_difference_as_percent_of_the_mean_size": 24.5, "mean_absolute_difference_in_changes_between_members_as_percent_of_their_mean_size": 195.3}}}, {"quantity": "the barrier to uniform reversal by the layered hexagonal structure, in meV per formula unit", "methods_and_checks": ["DFT, from structures that the learned potential PET-MAD proposed. Each semilocal functional has its own relaxations, and any other method is a single point on those of r²SCAN+rVV10. A barrier is its top over the starting state, so it leaves out the larger climb from any lower structure on the way. Barriers have no measured values. The nearest checks against measurements follow, for r²SCAN+rVV10. The steepest slope of a uniform reversal's energy against its polarisation, in stress-free cells, against alloy films' coercive fields: 4.0 times as large on 9 values (mark 50%). This missed our marks. In clamped AlScN it's 6 times. Films switch by nuclei and moving walls. That slope's relative changes, against those of coercive fields: the changes are 39% off; 12 of 14 go the right way. This met our marks."], "members": [{"member": "in quasi-random arrangement 1", "note": "The wurtzite phase isn't kept in PBEsol and LDA.", "r²SCAN+rVV10": 17.1, "r²SCAN": 24.9, "HSE06": 16.5}, {"member": "in quasi-random arrangement 2", "note": "The wurtzite phase isn't kept in PBEsol and LDA.", "r²SCAN+rVV10": 17.8, "r²SCAN": 25.1, "HSE06": 16.8}, {"member": "in quasi-random arrangement 3", "note": "The wurtzite phase isn't kept in PBEsol and LDA.", "r²SCAN+rVV10": 20.1, "r²SCAN": 28.3, "HSE06": 19.4}, {"member": "in quasi-random arrangement 4", "note": "The wurtzite phase isn't kept in LDA. Its own record lists a doubt. In PBEsol the band by the layered hexagonal structure settled on another way than in r²SCAN+rVV10, so its top (0.5 meV per formula unit) isn't counted as this route's barrier.", "r²SCAN+rVV10": 21.1, "r²SCAN": 29.2, "HSE06": 20.5}, {"member": "filling adjacent basal planes in turn", "r²SCAN+rVV10": 35.7, "r²SCAN": 42.2, "PBEsol": 20.2, "LDA": 15.8, "HSE06": 37.1}, {"member": "confined to every second basal plane", "r²SCAN+rVV10": 72.0, "r²SCAN": 83.5, "PBEsol": 40.6, "LDA": 31.3, "HSE06": 66.5}, {"member": "filling whole columns along c", "note": "Its own record lists a doubt. In PBEsol the band by the layered hexagonal structure settled on another way than in r²SCAN+rVV10, so its top (12.3 meV per formula unit) isn't counted as this route's barrier. In LDA the band by the layered hexagonal structure doubles back, so its top (8.4 meV per formula unit) isn't counted as this route's barrier.", "r²SCAN+rVV10": 40.7, "r²SCAN": 50.1, "HSE06": 37.3}], "agreement": {"margin": 2.0, "all methods": {"on_each_member's_sign": {"agree": 7, "disagree": 0}, "on_each_pair's_order": {"agree": 18, "disagree": 0, "too_close_to_tell": 3}}, "r²SCAN against r²SCAN+rVV10": {"on_each_member's_sign": {"agree": 7, "disagree": 0}, "on_each_pair's_order": {"agree": 19, "disagree": 0, "too_close_to_tell": 2}, "mean_difference": 8.4, "mean_absolute_difference_as_percent_of_the_mean_size": 26.2, "mean_absolute_difference_in_changes_between_members_as_percent_of_their_mean_size": 8.7}, "HSE06 against r²SCAN+rVV10": {"on_each_member's_sign": {"agree": 7, "disagree": 0}, "on_each_pair's_order": {"agree": 18, "disagree": 0, "too_close_to_tell": 3}, "mean_difference": -1.49, "mean_absolute_difference_as_percent_of_the_mean_size": 5.9, "mean_absolute_difference_in_changes_between_members_as_percent_of_their_mean_size": 11.8}, "PBEsol against r²SCAN+rVV10": {"on_each_member's_sign": {"agree": 2, "disagree": 0}, "on_each_pair's_order": {"agree": 1, "disagree": 0}, "mean_difference": -23.5, "mean_absolute_difference_as_percent_of_the_mean_size": 43.5, "mean_absolute_difference_in_changes_between_members_as_percent_of_their_mean_size": 43.8}, "LDA against r²SCAN+rVV10": {"on_each_member's_sign": {"agree": 2, "disagree": 0}, "on_each_pair's_order": {"agree": 1, "disagree": 0}, "mean_difference": -30.3, "mean_absolute_difference_as_percent_of_the_mean_size": 56.3, "mean_absolute_difference_in_changes_between_members_as_percent_of_their_mean_size": 57.3}}}, {"quantity": "the barrier on the lowest free path found, in meV per formula unit", "methods_and_checks": ["DFT, from structures that the learned potential PET-MAD proposed. Each semilocal functional has its own relaxations, and any other method is a single point on those of r²SCAN+rVV10. A barrier is its top over the starting state, so it leaves out the larger climb from any lower structure on the way. On a free path the rows of atoms needn't reverse in step, so its barrier depends on the cell's size. The main method is r²SCAN+rVV10. The other methods have only the saddle that is highest in the main one. Barriers have no measured values. The nearest checks against measurements follow, for r²SCAN+rVV10. The steepest slope of a uniform reversal's energy against its polarisation, in stress-free cells, against alloy films' coercive fields: 4.0 times as large on 9 values (mark 50%). This missed our marks. In clamped AlScN it's 6 times. Films switch by nuclei and moving walls. That slope's relative changes, against those of coercive fields: the changes are 39% off; 12 of 14 go the right way. This met our marks."], "members": [{"member": "in quasi-random arrangement 1", "note": "The wurtzite phase isn't kept in PBEsol and LDA. Its own record lists a doubt. In r²SCAN no saddle was found near the free path's top, so it has no value there. The free path's top lies at 0.03 eV a cell in PET-MAD and 0.58 in r²SCAN+rVV10, where an atom has moved 0.16 Å from the path. So the search is a poor guide here, and it wasn't tested that this saddle still joins the two states.", "r²SCAN+rVV10": 12.8, "HSE06": 12.2}, {"member": "in quasi-random arrangement 2", "note": "The wurtzite phase isn't kept in PBEsol and LDA. Its own record lists a doubt. The free path's top lies at 0.10 eV a cell in PET-MAD and 0.54 in r²SCAN+rVV10, where an atom has moved 0.02 Å from the path. So the search is a poor guide here, and it wasn't tested that this saddle still joins the two states.", "r²SCAN+rVV10": 12.2, "r²SCAN": 19.6, "HSE06": 11.1}, {"member": "in quasi-random arrangement 3", "note": "The wurtzite phase isn't kept in PBEsol and LDA. Its own record lists a doubt. The free path's top lies at 0.10 eV a cell in PET-MAD and 0.67 in r²SCAN+rVV10, where an atom has moved 0.28 Å from the path. So the search is a poor guide here, and it wasn't tested that this saddle still joins the two states.", "r²SCAN+rVV10": 14.8, "r²SCAN": 23.0, "HSE06": 14.2}, {"member": "in quasi-random arrangement 4", "note": "The wurtzite phase isn't kept in LDA. Its own record lists a doubt. The structure found as the free path's top lies no higher than an end of its path in PBEsol (-5.6 meV per formula unit), so it's no top there, and isn't given as a barrier. The free path's top lies at 0.23 eV a cell in PET-MAD and 0.77 in r²SCAN+rVV10, where an atom has moved 0.05 Å from the path. So the search is a poor guide here, and it wasn't tested that this saddle still joins the two states.", "r²SCAN+rVV10": 17.0, "r²SCAN": 25.1, "HSE06": 16.2}, {"member": "filling adjacent basal planes in turn", "note": "Its rows are in step at its top. Its own record lists a doubt. In PET-MAD the free path passes through a structure 36 meV per formula unit below both polar states. The barrier that is given counts from the start, and the climb out of that structure is larger.", "r²SCAN+rVV10": 35.4, "r²SCAN": 41.9, "PBEsol": 20.1, "LDA": 15.6, "HSE06": 36.8}, {"member": "confined to every second basal plane", "note": "Its own record lists a doubt. In PBEsol and LDA no saddle was found near the free path's top, so it has no value there.", "r²SCAN+rVV10": 68.8, "r²SCAN": 80.9, "HSE06": 60.8}, {"member": "filling whole columns along c", "note": "Its own record lists a doubt. In r²SCAN and LDA no saddle was found near the free path's top, so it has no value there.", "r²SCAN+rVV10": 33.6, "PBEsol": 11.6, "HSE06": 31.1}], "agreement": {"margin": 2.0, "all methods": {"on_each_member's_sign": {"agree": 7, "disagree": 0}, "on_each_pair's_order": {"agree": 17, "disagree": 0, "too_close_to_tell": 4}}, "HSE06 against r²SCAN+rVV10": {"on_each_member's_sign": {"agree": 7, "disagree": 0}, "on_each_pair's_order": {"agree": 17, "disagree": 0, "too_close_to_tell": 4}, "mean_difference": -1.74, "mean_absolute_difference_as_percent_of_the_mean_size": 7.7, "mean_absolute_difference_in_changes_between_members_as_percent_of_their_mean_size": 13.9}, "r²SCAN against r²SCAN+rVV10": {"on_each_member's_sign": {"agree": 5, "disagree": 0}, "on_each_pair's_order": {"agree": 10, "disagree": 0}, "mean_difference": 8.46, "mean_absolute_difference_as_percent_of_the_mean_size": 28.5, "mean_absolute_difference_in_changes_between_members_as_percent_of_their_mean_size": 9.0}, "PBEsol against r²SCAN+rVV10": {"on_each_member's_sign": {"agree": 2, "disagree": 0}, "on_each_pair's_order": {"agree": 0, "disagree": 0, "too_close_to_tell": 1}, "mean_difference": -18.6, "mean_absolute_difference_as_percent_of_the_mean_size": 54.1, "mean_absolute_difference_in_changes_between_members_as_percent_of_their_mean_size": null}}}, {"quantity": "the polarisation that reverses by the layered hexagonal structure, in μC/cm²", "methods_and_checks": ["DFT, from structures that the learned potential PET-MAD proposed. Each semilocal functional has its own relaxations, and any other method is a single point on those of r²SCAN+rVV10. The nearest checks against measurements follow, for r²SCAN+rVV10. The polarisation, against the remanent one of AlScN, AlBN, AlYN, AlGdN, GaScN and ZnMgO films: 7% off on 15 values (mark 10%); the changes are 37% off; 6 of 6 go the right way. This met our marks."], "members": [{"member": "in quasi-random arrangement 1", "note": "The wurtzite phase isn't kept in PBEsol and LDA.", "r²SCAN+rVV10": 79.3, "r²SCAN": 85.9}, {"member": "in quasi-random arrangement 2", "note": "The wurtzite phase isn't kept in PBEsol and LDA.", "r²SCAN+rVV10": 76.5, "r²SCAN": 83.2}, {"member": "in quasi-random arrangement 3", "note": "The wurtzite phase isn't kept in PBEsol and LDA.", "r²SCAN+rVV10": 82.1, "r²SCAN": 88.1}, {"member": "in quasi-random arrangement 4", "note": "The wurtzite phase isn't kept in LDA.", "r²SCAN+rVV10": 81.6, "r²SCAN": 86.7, "PBEsol": 56.2}, {"member": "filling adjacent basal planes in turn", "r²SCAN+rVV10": 112.4, "r²SCAN": 112.4, "PBEsol": 110.1, "LDA": 111.5}, {"member": "confined to every second basal plane", "r²SCAN+rVV10": 107.3, "r²SCAN": 107.9, "PBEsol": 103.4, "LDA": 103.1}, {"member": "filling whole columns along c", "r²SCAN+rVV10": 88.1, "r²SCAN": 91.6, "PBEsol": 66.5, "LDA": 51.2}], "agreement": {"margin": 0.3, "all methods": {"on_each_member's_sign": {"agree": 7, "disagree": 0}, "on_each_pair's_order": {"agree": 21, "disagree": 0}}, "r²SCAN against r²SCAN+rVV10": {"on_each_member's_sign": {"agree": 7, "disagree": 0}, "on_each_pair's_order": {"agree": 21, "disagree": 0}, "mean_difference": 4.07, "mean_absolute_difference_as_percent_of_the_mean_size": 4.5, "mean_absolute_difference_in_changes_between_members_as_percent_of_their_mean_size": 20.3}, "PBEsol against r²SCAN+rVV10": {"on_each_member's_sign": {"agree": 4, "disagree": 0}, "on_each_pair's_order": {"agree": 6, "disagree": 0}, "mean_difference": -13.3, "mean_absolute_difference_as_percent_of_the_mean_size": 13.7, "mean_absolute_difference_in_changes_between_members_as_percent_of_their_mean_size": 78.0}, "LDA against r²SCAN+rVV10": {"on_each_member's_sign": {"agree": 3, "disagree": 0}, "on_each_pair's_order": {"agree": 3, "disagree": 0}, "mean_difference": -14.0, "mean_absolute_difference_as_percent_of_the_mean_size": 13.6, "mean_absolute_difference_in_changes_between_members_as_percent_of_their_mean_size": 148.1}}}]}